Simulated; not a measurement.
{"formula": "TiCoPtIn", "space_group": "F-43m", "property": "magnetic ground state among collinear orders", "method": {"name": "r²SCAN", "program": "dft", "known_error": "On metals of V to Ni other than oxides and halides in our tests, it told rightly whether a magnet has a net moment or is an antiferromagnet in 82 of 96, made strong magnets' net moments 14% too large on average, and gave moments to 13 of 22 that have no magnetic order. Its competing phases and elements may have used any of our builds. Put on one zero, their energies agreed within 0.13 meV per atom in nine of ten, but about one magnetic run in fifty ended in another state."}, "notes": ["The moments are spins alone, and a site's is that within a sphere whose radius is about 0.4 of its atom's shortest bond.", "The values with spin–orbit coupling rest on a further run, with no atom moved and the spins started along c. All the others leave it out.", "The polarisation is averaged over about 0.1 eV.", "Moments that are too large can reverse the polarisation's sign, as they do in iron.", "r²SCAN puts the magnetic metals Cr, Fe and Co too low in energy beside many of their compounds, so one that has been made can seem unstable, most of all where that element is among its competing phases.", "In our tests r²SCAN made most magnetic metals' net moments too large, a few by over half. A weak moment can be several times too large, and even a large one may not be real."], "caution": "Some of these results are doubtful; see the notes after them.", "values": {"magnetic_order": "ferromagnetic", "kind_of_order_is_decided_in_this_method": false, "net_moment_μB_per_formula_unit": 1.98, "magnetisation_T": 0.37, "site_moments_μB": {"Ti": 0.11, "Co": 1.75, "Pt": 0.16}, "spin_polarisation_at_fermi_level_percent": 72, "with_spin_orbit": {"sizes_of_spin_moments_μB": {"Co": 1.76, "Pt": 0.16}, "net_spin_moment_μB_per_formula_unit": 1.97}, "without_it_on_the_same_k_points": {"sizes_of_spin_moments_μB": {"Co": 1.75, "Pt": 0.16}, "net_spin_moment_μB_per_formula_unit": 1.98}, "list_of_orders": [{"order": "parallel spins", "energy_meV_per_magnetic_atom": 0}, {"order": "spins opposed in 2/3 of the Co–Co pairs at 4.45 Å and none at 6.29 Å", "energy_meV_per_magnetic_atom": 6.9}, {"order": "spins opposed in half of the Co–Co pairs at 4.45 Å and all at 6.29 Å", "energy_meV_per_magnetic_atom": 7.6}, {"order": "spins opposed in 2/3 of the Co–Co pairs at 4.45 Å and 1/3 at 6.29 Å", "energy_meV_per_magnetic_atom": 8.1}]}, "structure": {"cell": {"a": 6.291}, "sites": [["Ti", "4a", 0, 0, 0], ["Co", "4c", 0.25, 0.25, 0.25], ["Pt", "4d", 0.75, 0.75, 0.75], ["In", "4b", 0.5, 0.5, 0.5]], "relaxed_in": "r²SCAN", "starting_structure": "a calculated one from the Alexandria database"}, "ground_state": {"method": "r²SCAN", "program": "dft", "energy_above_hull_meV_per_atom": 13}, "notes_on_the_results": {"notes": ["By their coarse meshes of k-points, the list's energies can be several meV off.", "The magnetic order is undecided, since the lowest states are too close to rank with confidence. One of them has opposed spins and no net moment, and the values are for another.", "This is the lowest state found from five collinear starts. The list's distances and energies, per Co, are from rougher runs with fewer k-points, on the structure relaxed from parallel spins. With the two compared states relaxed and with the full k-points, the best other state (spins opposed in 2/3 of the pairs at 4.45 Å and 1/3 at 6.29 Å) lies 0.8 meV per Co higher. The list leaves out the state without moments, which lies at +722.", "The best other state, which lay at +8.1 meV per Co in the rougher runs, has relaxed into a structure that differs from the ground state's by a strain of up to 1.8%. A start with parallel spins that is relaxed from there reaches no clearly lower form.", "It isn't a half-metal: the minority spin has a gap of 0.18 eV, but the Fermi level lies 0.09 eV above it."]}}